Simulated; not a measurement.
{"formula": "Sr2VN3", "space_group": "C2/c", "property": "refractive index and optical absorption", "method": {"name": "r²SCAN by independent particles, moved to HSE06's gap, without excitons, local fields, phonons or spin–orbit coupling", "program": "dft", "known_error": "In our tests on 54 crystals with direct gaps over 1.2 eV, it missed the refractive index measured below the gap by 3% on average, while Abbe numbers were about a quarter too high, and absorption near the edge was often only half the measured."}, "notes": ["The onsets share the error of HSE06's gap. In our tests on 150 semiconductors to which it gave 1 to 4 eV, HSE06 missed the measured gap by 0.3 eV on average, and was up to about 1 eV too narrow in ionic ones.", "Coordinates of k are in the reciprocal axes of the conventional cell.", "The remaining notes are on the crystal's structure and ground state.", "The gap in r²SCAN is typically 20 to 30% too narrow, by our tests."], "structure": {"cell": {"a": 5.704, "b": 10.982, "c": 12.293, "beta": 90.82}, "sites": [["Sr", "8f", 0.2452, 0.1109, 0.4228], ["Sr", "8f", 0.246, 0.1974, 0.8537], ["V", "8f", 0.2443, 0.498, 0.3359], ["N", "4e", 0, 0.0227, 0.25], ["N", "4e", 0, 0.5533, 0.25], ["N", "8f", 0.2212, 0.3401, 0.3667], ["N", "8f", 0.2385, 0.0893, 0.0466]], "relaxed_in": "r²SCAN", "starting_structure": "a calculated one from the Materials Project"}, "values": {"refractive_index_at_long_wavelengths": 2.47, "electronic_permittivity": 6.12, "refractive_index_at_589_nm": 2.7, "refractive_index_at_589_nm_by_polarisation": {"along b": 2.66, "at 28° from c": 2.68, "at 28° from a": 2.75}, "birefringence_at_long_wavelengths": 0.062, "birefringence_at_589_nm": 0.091, "abbe_number": null, "onset_of_direct_absorption_at_1_per_μm_eV": 2.57, "onset_above_band_gap_eV": 0.02, "onset_of_direct_absorption_at_10_per_μm_eV": 3.14, "direct_absorption_at_589_nm_per_μm": 0, "efficiency_of_an_ideal_solar_cell_0.5_μm_thick_by_direct_absorption_percent": 11.1}, "ground_state": {"method": "r²SCAN", "program": "dft", "energy_above_hull_meV_per_atom": 0, "magnetic_order": "none"}, "notes_on_the_results": {"notes": ["Every transition is moved up by 0.66 eV, which makes the least direct gap 2.56 eV, as in HSE06. That is also its band gap, to within 0.02 eV.", "The transition across r²SCAN's least direct gap, at a point near k = (0.02, 0, 0), is weak: its Kane energy 2|p|²/m is 0.62 eV, as a mean over polarisations. The first transition at that point whose mean Kane energy is 1 eV or more lies 0.87 eV higher.", "Some polarisation reaches 1 per μm at 2.56 eV, and at 3.01 eV all of them do, a spread of 0.45 eV. The first polarisation lies at 3° from a and the last nearly perpendicular to the ab plane, 89° apart.", "Up to 10 eV, the mean ε₂, smoothed, has peaks of 7.0 at 4.2 eV and 6.9 at 7.1 eV.", "The mean index rises by 0.3202 from 656 to 486 nm, for an Abbe number of 5.3, which doesn't count, since the crystal absorbs at or near those wavelengths.", "Sunlight (AM1.5G) offers 5.6 mA/cm² above the band gap of 2.55 eV, of which a film 500 nm thick on a mirror, with no reflection at its front, absorbs 5.4. With only the radiative loss of a perfect absorber with that gap, a film's efficiency would be 11.1%."]}, "run_times": {"this_property": ["HSE06 single point with band energies (24 atoms, 30 k-points, bands at 5 k-points): 6.9 min on 16 vCPUs (Intel Xeon).", "r²SCAN single point with independent-particle optics, 2 runs (24 atoms, 50 k-points): 26 s (1 k-point for the optics, 96 empty bands) and 16 min (139 empty bands) on 4 vCPUs (AMD EPYC).", "Together these used 3.0 vCPU-hours."]}}